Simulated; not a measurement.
{"property": "capture of carriers at a defect's level", "host": "monoclinic ZrO₂", "formula": "ZrO2", "space_group": "P2_1/c", "defect": "a vacancy of Zr", "symbol": "v_Zr", "level": "(-3/-4)", "series": ["Capture at the levels of v_Zr in monoclinic ZrO₂", "Capture at the (-3/-4) level of v_Zr in monoclinic ZrO₂, alone and with a neighbouring defect", "Capture at the (-3/-4) level of defects on a site of Zr in monoclinic ZrO₂", "Capture at the (-3/-4) level of a vacancy on a cation's site, in several hosts"], "method": "Every value is calculated by DFT, and not measured, in our plane-wave PAW DFT code. Each is under its method's name: the screened hybrid HSE06; DD-r²SCAN, which is r²SCAN with a share of 1/ε∞ = 0.206 of unscreened exact exchange; the middle-range hybrid HISS; or plain r²SCAN, whose gap is too narrow. The cell has 144 sites, on r²SCAN's lattice, with one mean-value k-point and smooth cutoffs centred on 510 eV (HSE06 and HISS) and 540 eV (DD-r²SCAN and r²SCAN). Each charge's start came from a search of many sites, shapes and spins in r²SCAN and HSE06, on an earlier build. HSE06 relaxed those starts. To find two states that a downhill path joins, one charge's structure is then given the other charge and relaxed. Each method relaxed both states at those spins, and followed each along the line through the minima, with closed shells kept unpolarised. Lower electronic states were searched for at both minima's structures, and not at the other points. The points take a looser SCF tolerance than the default, which moved a test's energy by under 0.2 meV. Where the carrier leaves its orbital on the defect, the difference of the two curves is extended as a straight line. Levels have Kumagai and Oba's correction (Phys. Rev. B 89, 195205), and count from that method's own band edges. The ions beyond the cell are added, as a second vibration that a point charge displaces, to the relaxation energies, Huang–Rhys factors, light, barriers and cross-sections. Cross-sections follow Alkauskas, Yan and Van de Walle (Phys. Rev. B 90, 075202), on each method's anharmonic curves. All take HSE06's electron–phonon coupling with the bands within 26 meV of the edge, uncorrected for the cell's charge, and a point charge's Sommerfeld factor at HSE06's harmonic mean mass. That analysis is by our own code. There is no spin–orbit coupling, dispersion term, vibrational entropy or narrowing of the gap by vibrations.", "lab_check": {"result": "This kind missed most of the marks that were set before it was compared with measurements. Only its levels passed. The figures are HSE06's, mostly for Si, Ge and GaN, and no gate oxide or silicon nitride was checked.", "levels": "Passed in HSE06 and DD-r²SCAN, and missed in the other two. 55 of 57 were found, and missed by 0.13 eV on average (10% of the gap), and by up to 0.67. DD-r²SCAN's missed by 0.13, HISS's by 0.18 and r²SCAN's by 0.28. Differences within a host missed by 0.14 eV, which is 90% of their mean size, though those over 0.2 eV had the right sign in 93% of pairs. The only three in oxides (Ga₂O₃ and ZnO) were all about 0.4 eV too shallow (34 to 71% of their depth). HSE06's gaps of GaN and AlN are 8% too narrow, and the other hybrids' 5 to 16% too wide. Oxides' gaps may be further off.", "relaxation_energies": "Missed. 20 were too large by 0.17 eV on average (53% of the measured mean), as an offset and not a factor, and the other hybrids' were larger still. In GaN about 0.07 eV of that comes from how the measured ones are defined. Changes within a host were good to 28%, and those over 0.1 eV had the right sign in 96% of pairs. Ten phonon energies were 37% too low, largely as they leave out the ions beyond the cell.", "light": "Missed. All 16 energies were too low, by 0.45 eV on average (17%; DD-r²SCAN's missed by 12% and HISS's by 11%) and by up to 1.3 in ZnO, though changes over 0.2 eV within a host all had the right sign. Ten widths in GaN were within 11% on average, but their order was unreliable.", "cross_sections": "Missed badly. 30 of 44 got a value. The 16 that release under three times their relaxation energy were off by a median factor of 10, and by up to 10⁵. The other 14 were off by a median factor of about 6,000, and by up to 10¹⁰ or more, nearly all too low, as were all 7 at attractive centres.", "barriers": "Missed. The cross-sections' own had a value for only 11, which missed by 0.02 eV on average, or as much as their size. Of the 16 classical barriers on the curves, 8 were under 0.1 eV, and the rest were 0.12 to 2.3 eV. So a high barrier or a small cross-section here doesn't show that the real capture is slow."}, "known_error": "A random sample, of 69 levels of 25 defects, was repeated in HSE06 in a cell about twice as large, at one k-point. In gaps over 2 eV the levels moved by 0.3% of the gap on average, the relaxation energies by 1.5% of their mean and the barriers by 5% of theirs. In narrower gaps those were 1.3%, 7% and 27%, the last mostly in a few cases. Cross-sections typically moved under twofold, but at worst by over 10⁵ (in Ge). By the later, fuller set of those repeats, about one in nine distances between the minima, and one in seven Huang–Rhys factors, moved by 10% or more. Searching 26 crossings in all coordinates changed their barriers by about 20% of their mean, and lowered 5 by over 0.1 eV. In a small cell, VASP's HSE06 repeated 172 sums of the two relaxation energies to 0.3% of their mean in the wider gaps, and to 0.5% in the narrower. In one more it ended in another electronic state, and was 55% higher. A barrier that rests on an extended curve is rough. Searching 61 defects again, with three times the random moves, found a lower state at 7 of their 183 stable charges (4%).", "definitions": "Q is the mass-weighted distance along the straight line from the higher charge's minimum (x = 0) to the lower's (x = 1). A charge's relaxation energy is its energy at the other's structure above its own minimum. Its phonon energy is from the cell's curvature along Q about that minimum, and its Huang–Rhys factor counts the phonons in its relaxation. A barrier on the curves is the least classical energy at which the two states meet, with the carrier at its band's edge. Tunnelling or a crossing off the line can make a real activation energy far lower, and a repulsive centre's field adds to it. Marcus's is (released − λ)²/4λ, for the mean relaxation energy λ, where the two are within twofold. A capture is inverted if it releases more than the final charge's relaxation energy. Light's energies are vertical ones, between the level and that band's edge. They're given where they lie in the gap and both charges keep the carrier on the defect, and don't show that it glows. A width is at half height, for a Gaussian. It takes one vibration along the line for all those in the cell, and so is narrower than they would give wherever soft and stiff ones both take part. A cross-section is for direct capture by many phonons alone, into one final structure, and is the coefficient over √(3kT/m), with the density-of-states mass. It leaves out capture through excited or hydrogen-like states, other vibrations, Auger capture and light, so a real one can be far larger. The carrier is taken to be in its band, though many oxides trap holes by themselves. A host's atom between the sites, with an empty site beside it, has sometimes just swung aside by about 1 Å, with its bonds whole. A small v is a vacancy.", "notes_with_values_in_HSE06_unless_they_name_another_method": ["In this host HSE06 traps a hole with no defect, about 0.18 eV from its band's edge. So a defect binds one only by as much as its level is deeper than that.", "Some of these results are doubtful; see the notes after them."], "band_gap_eV": {"HSE06": 5.29, "DD-r²SCAN": 6.01, "HISS": 6.14, "r²SCAN": 4.15}, "level_above_valence_band_eV": {"HSE06": 1.76, "DD-r²SCAN": 2.21, "HISS": 2.37, "r²SCAN": 1.06}, "distance_between_the_minima_u½Å": {"HSE06": 2.94, "DD-r²SCAN": 2.88, "HISS": 2.89, "r²SCAN": 2.73}, "longest_move_of_an_atom_Å": {"HSE06": 0.3, "DD-r²SCAN": 0.29, "HISS": 0.28, "r²SCAN": 0.28}, "part_of_each_relaxation_energy_from_ions_beyond_the_cell_eV": 0.27, "states": [{"charge": -3, "net_spin_μB": 1, "structure_in_HSE06": "A 7-fold site of Zr is empty.", "relaxation_is_a_rough_one_from_an_extended_curve_in": "r²SCAN", "relaxation_energy_eV": {"HSE06": 1.29, "DD-r²SCAN": 1.43, "HISS": 1.63, "r²SCAN": 1.16}, "phonon_energy_meV": {"HSE06": 36, "DD-r²SCAN": 37, "HISS": 38, "r²SCAN": 34}, "Huang_Rhys_factor": {"HSE06": 32.0, "DD-r²SCAN": 35.0, "HISS": 39.0, "r²SCAN": 30.0}}, {"charge": -4, "net_spin_μB": 0, "structure_in_HSE06": "A 7-fold site of Zr is empty.", "relaxation_energy_eV": {"HSE06": 1.69, "DD-r²SCAN": 1.71, "HISS": 1.79, "r²SCAN": 1.49}, "phonon_energy_meV": {"HSE06": 37, "DD-r²SCAN": 39, "HISS": 40, "r²SCAN": 37}, "Huang_Rhys_factor": {"HSE06": 41.0, "DD-r²SCAN": 40.0, "HISS": 41.0, "r²SCAN": 36.0}}], "electron_capture": {"reaction": "v_Zr(-3) + e⁻ → v_Zr(-4)", "centre": "repulsive", "energy_released_eV": {"HSE06": 3.53, "DD-r²SCAN": 3.8, "HISS": 3.76, "r²SCAN": 3.1}, "barrier_on_the_curves_eV": {"HSE06": 0.51, "DD-r²SCAN": 0.69, "HISS": 0.6, "r²SCAN": 0.41}, "Marcus's_barrier_eV": {"HSE06": 0.69, "DD-r²SCAN": 0.8, "HISS": 0.62, "r²SCAN": 0.59}, "emitted_light_eV": {"HSE06": 1.83, "DD-r²SCAN": 2.1, "HISS": 1.98, "r²SCAN": 1.61}, "its_width_at_0_K_eV": {"HSE06": 0.65, "DD-r²SCAN": 0.65, "HISS": 0.67, "r²SCAN": 0.63}, "absorbed_light_that_frees_the_carrier_eV": {"HSE06": 4.82, "DD-r²SCAN": 5.23, "HISS": 5.4}, "doubts_on_the_cross_section": "A point charge overstates the repulsion of so heavy or weakly screened a carrier.", "direct_multiphonon_cross_section_at_300_K_cm²": {"HSE06": "under 1e-24", "DD-r²SCAN": "under 1e-24", "HISS": "under 1e-24", "r²SCAN": "under 1e-24"}, "in_HSE06": {"coupling_eV_per_u½Å": 0.024, "coupling_taken_at": "v_Zr(-3)", "Sommerfeld_factor_at_300_K": 9.5e-06}}, "hole_capture": {"reaction": "v_Zr(-4) + h⁺ → v_Zr(-3)", "centre": "attractive", "energy_released_eV": {"HSE06": 1.76, "DD-r²SCAN": 2.21, "HISS": 2.37, "r²SCAN": 1.06}, "barrier_rests_on_an_extended_curve_in": "HSE06, DD-r²SCAN, HISS and r²SCAN", "barrier_on_the_curves_eV": {"HSE06": 0.02, "DD-r²SCAN": 0.09, "HISS": 0.11, "r²SCAN": 0.0}, "Marcus's_barrier_eV": {"HSE06": 0.01, "DD-r²SCAN": 0.06, "HISS": 0.06, "r²SCAN": 0.01}, "emitted_light_eV": {"HSE06": 0.47, "DD-r²SCAN": 0.78, "HISS": 0.74}, "its_width_at_0_K_eV": {"HISS": 0.58}, "absorbed_light_that_frees_the_carrier_eV": {"HSE06": 3.46, "DD-r²SCAN": 3.92, "HISS": 4.16, "r²SCAN": 2.54}, "doubts_on_the_cross_section": "A value over 1.3e-14 cm² passes what s-wave scattering allows at 300 K, so it only shows that the capture is very fast.", "direct_multiphonon_cross_section_at_300_K_cm²": {"HSE06": 7.1e-14, "DD-r²SCAN": 1.3e-14, "HISS": 7.9e-15, "r²SCAN": 1e-13}, "its_range_among_the_hybrids_in_decades": 1.0, "in_HSE06": {"coupling_eV_per_u½Å": 0.0089, "coupling_taken_at": "v_Zr(-3)", "Sommerfeld_factor_at_300_K": 52.0, "coefficient_at_300_K_cm³_per_s": 4.6e-07, "cross_section_cm²": {"150 K": 1.3e-13, "450 K": 5e-14}, "its_activation_energy_near_300_K_eV": -0.02}}, "agreement_between_methods": {"the_level_lies": {"in the gap's lower half": "HSE06, DD-r²SCAN, HISS and r²SCAN"}, "the_lower_barrier_on_the_curves_is": {"the hole's": "HSE06, DD-r²SCAN, HISS and r²SCAN"}, "the_electron's_capture_is": {"inverted": "HSE06, DD-r²SCAN, HISS and r²SCAN"}, "the_hole's_capture_is": {"inverted": "HSE06, DD-r²SCAN and HISS", "not inverted": "r²SCAN"}, "range_of_λ_among_the_hybrids_as_percent_of_its_mean": 14}, "atoms_in_HSE06": {"orbital_that_takes_the_carrier": "By Löwdin's projections at x = 0.5 and one k-point, which can make like atoms differ, it has 65% on O2 (mostly p) and 17% on O8 (mostly p), and 5% on the half of the atoms that is furthest from the defect.", "bonds_and_near_distances_that_change_most_Å_from_-3_to_-4": ["O2–O8 2.20 → 2.53", "O6–O2 3.561 → 3.306", "Zr2–O12 2.171 → 2.356", "O4–O2 3.432 → 3.271", "O10–Zr1 2.145 → 2.301", "Zr2–O2 2.064 → 1.910", "Zr1–O2 2.115 → 1.978", "O1–O2 2.970 → 3.104", "Zr1–O11 2.313 → 2.413", "O8–Zr3 2.184 → 2.085"], "shortest_distances_between_a_vacancy's_neighbours_Å": ["O–O 2.74 → 2.75 (2.55 in the perfect crystal)", "O–O 2.77 → 2.78 (2.55 in the perfect crystal)", "O–O 2.86 → 2.84 (2.58 in the perfect crystal)", "O–O 2.85 → 2.86 (2.59 in the perfect crystal)", "O–O 2.89 → 2.91 (2.67 in the perfect crystal)", "O–O 2.98 → 2.99 (2.67 in the perfect crystal)"], "columns": "atom | place at x = 0, in Å from the defect's middle | move to x = 1, in Å | moments at x = 0 and 1, in μB | Bader charges likewise", "nearest_atoms": ["O1 | -1.20 -1.64 0.74 | 0.00 -0.01 0.00 | 0.01 0.00 | -1.23 -1.24", "O2 | -2.10 1.01 -0.26 | 0.24 0.17 -0.08 | 0.74 0.00 | -0.83 -1.24", "O3 | -0.75 -0.66 -2.14 | -0.01 -0.04 -0.01 | 0.01 0.00 | -1.25 -1.26", "O4 | 0.75 1.62 1.56 | 0.01 0.01 0.01 | 0.00 0.00 | -1.32 -1.32", "O5 | 1.77 -1.25 -1.15 | 0.01 0.00 0.00 | 0.00 0.00 | -1.34 -1.34", "O6 | 1.24 1.71 -1.29 | 0.02 0.01 -0.01 | 0.00 0.00 | -1.32 -1.32", "O7 | 1.29 -1.18 1.79 | 0.00 0.00 0.00 | 0.00 0.00 | -1.34 -1.34", "Zr1 | -2.38 0.35 -2.25 | 0.04 0.08 0.15 | 0.00 0.00 | 2.70 2.69", "Zr2 | -2.97 2.71 0.51 | 0.06 -0.12 -0.09 | 0.00 0.00 | 2.71 2.67", "O8 | -4.02 1.56 -1.18 | -0.18 0.01 -0.04 | 0.19 0.00 | -1.30 -1.40", "O9 | -0.29 -1.57 -4.62 | 0.00 -0.01 -0.01 | 0.00 0.00 | -1.34 -1.34", "O10 | -3.17 -1.07 -3.64 | -0.01 0.00 0.01 | 0.00 0.00 | -1.40 -1.40", "O11 | -3.60 1.48 -3.85 | 0.00 0.02 0.00 | 0.00 0.00 | -1.40 -1.40", "O12 | -4.04 4.20 1.67 | -0.02 0.02 0.00 | 0.00 0.00 | -1.40 -1.40", "Zr3 | -4.71 3.05 -2.62 | -0.01 -0.02 0.01 | 0.01 0.00 | 2.72 2.71"]}, "curves_in_HSE06": {"columns": "x | Q in u½Å | the cell's energy in eV above its own minimum, of v_Zr(-3) | of v_Zr(-4). Brackets mark a point that the curve leaves out, as one charge's electrons are changing their state there or before it, and a dash one that wasn't obtained.", "points": ["-1.36 | -4.00 | 2.595 | (7.281)", "-1.00 | -2.94 | 1.400 | 5.448", "-0.66 | -1.94 | 0.605 | 3.840", "-0.33 | -0.97 | 0.149 | 2.501", "0.00 | 0.00 | 0.000 | 1.425", "0.25 | 0.73 | 0.081 | 0.805", "0.50 | 1.47 | 0.314 | 0.358", "0.75 | 2.20 | 0.668 | 0.090", "1.00 | 2.94 | (1.021) | 0.000", "1.31 | 3.85 | (1.233) | 0.139", "1.65 | 4.84 | – | 0.597", "2.00 | 5.86 | – | 1.394", "2.37 | 6.95 | – | 2.590"]}, "repeats": {"HSE06_in_72_sites_at_one_k_point": {"note": "A relaxation energy is a rough one, from an extended curve.", "level_above_valence_band_eV": 1.71, "distance_u½Å": 2.88, "relaxation_energies_eV": [1.4, 1.68], "barriers_eV": {"electron": 0.54, "hole": 0.02}}, "HSE06_in_288_sites_at_one_k_point": {"level_above_valence_band_eV": 1.76, "distance_u½Å": 2.98, "relaxation_energies_eV": [1.29, 1.7], "barriers_eV": {"electron": 0.51, "hole": 0.02}, "cross_sections_at_300_K_cm²": {"electron": "under 1e-24", "hole": 4.7e-15}}}, "host_crystal": {"primitive_cell_Å": ["5.1534 0.0000 -0.0098", "0.0000 5.2249 0.0000", "-0.8617 0.0000 5.2606"], "supercell_matrix": [[-1, -2, -1], [1, -2, 1], [-2, 1, 1]], "nearest_image_Å": 12.5, "means_over_directions_in_r²SCAN": {"optical_permittivity": 4.86, "static_permittivity": 20.1, "mean_longitudinal_optical_phonon_meV": 87}, "masses_of_one_band_and_valley_in_HSE06": {"electron": {"density_of_states": 3.1, "harmonic_mean": 1.4}, "hole": {"density_of_states": 3.3, "harmonic_mean": 2.6}}}, "notes_on_the_results": {"notes_with_values_in_HSE06_unless_they_name_another_method": ["v_Zr(-3) is never the lowest charge (a negative U), by at least 0.29 eV: -1 and -4 are equal at 2.06 eV from the valence band's edge.", "In HSE06, DD-r²SCAN and r²SCAN the carrier changes its orbital on the defect between the minima. The curves keep to one orbital, so barriers beyond that change are less sure."]}, "run_times": ["HSE06 relaxation and search for lower electronic states in our DFT code, 3 runs (143 atoms): 23 to 29 s each on one H200.", "HSE06 in our DFT code: both charges' relaxations, the points of both curves, and the searches for lower electronic states, 3 runs (71 to 287 atoms): 96 to 481 s each on one H200.", "HSE06 relaxation of the perfect supercell, and band edges in the primitive cell, in our DFT code, 3 runs (72 to 288 atoms): 16 to 21 s each on one H200.", "HSE06 electron–phonon couplings with the band edges in our DFT code, 2 runs (143 to 287 atoms): 123 to 513 s each on one H200.", "DD-r²SCAN in our DFT code: both charges' relaxations, the points of both curves, and the searches for lower electronic states (143 atoms): 211 s on one H200.", "DD-r²SCAN relaxation of the perfect supercell, and band edges in the primitive cell, in our DFT code (144 atoms): 24 s on one H200.", "HISS in our DFT code: both charges' relaxations, the points of both curves, and the searches for lower electronic states (143 atoms): 200 s on one H200.", "HISS relaxation of the perfect supercell, and band edges in the primitive cell, in our DFT code (144 atoms): 33 s on one H200.", "r²SCAN in our DFT code: both charges' relaxations, the points of both curves, and the searches for lower electronic states (143 atoms): 448 s on 32 vCPUs (AMD EPYC).", "r²SCAN relaxation of the perfect supercell, and band edges in the primitive cell, in our DFT code (144 atoms): 12 s on 32 vCPUs (AMD EPYC)."]}